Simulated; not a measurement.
{"formula": "SrAlH5", "space_group": "Pbcm", "property": "orbital make-up of the electronic states", "method": {"name": "r²SCAN, with Löwdin's projections of the states", "program": "our DFT code", "known_error": "In our tests on 61 crystals, our DFT code and VASP agreed within 0.05 eV on a centre and 1 point on a share nine times in ten, but another choice of orbitals often changes a share by 10 to 60% of itself, and typically moves a centre by 0.1 eV, or by 0.3 for an early metal's d and 0.7 for a metal's p."}, "notes": ["Our DFT code projects the states on free atoms' orbitals, made orthogonal by Löwdin's method, and our own script averages over energy, so counts and shares are approximate.", "A shell's centre is the mean energy of the middle 80% of its filled states, over all its element's atoms, and its marks are the means around their 10% and 90% points. Its count includes its share of the bonds, so a formally empty shell has one too.", "Energies are from the valence-band top, and states are counted down to −12 eV, or −17 for Al 3p. A shell may have gaps between its marks, so its centre is a mean and needn't be a level. Weight in a distant band can pull a mark far out, and the centre too.", "The shares of the highest filled and the lowest empty state are means over any states that are degenerate with them. Those within 0.3 eV can differ, since a flatter band nearby can outweigh that state.", "The empty d shell of Sr is projected on for the shares, and not for the counts.", "The d shell of Sr is wide enough to take in part of the neighbours' states, so its weight in the filled states can be too high.", "The remaining notes are on the crystal's structure and ground state.", "A real form can lie above another if it is made at high pressure or temperature. DFT can also misrank two forms, as r²SCAN puts rutile above anatase, and hcp Co above bcc.", "The gap in r²SCAN is typically 20 to 30% too narrow, by our tests."], "caution": "Some of these results are doubtful; see the notes after them.", "values": {"filled_shells": {"Al 3p": {"electrons_per_atom": 2.1, "centre_eV": -3.13, "lower_mark_eV": -5.4, "upper_mark_eV": -1.4}, "H 1s": {"electrons_per_atom": 1.3, "centre_eV": -2.39, "lower_mark_eV": -6.0, "upper_mark_eV": -0.4}}, "shares_within_0.3_eV_of_the_valence_band_top_percent": {"H 1s": 87, "Sr 4d": 7, "Al 3p": 3, "the rest": 3}, "shares_within_0.3_eV_of_the_conduction_band_bottom_percent": {"Sr 4d": 33, "Al 3p": 12, "H 1s": 6, "the rest": 50}, "shares_of_the_highest_filled_state_percent": {"H 1s": 94, "Sr 4d": 2, "Al 3p": 2, "the rest": 2}, "shares_of_the_lowest_empty_state_percent": {"Sr 4d": 25, "Al 3p": 11, "H 1s": 6, "the rest": 58}}, "structure": {"cell": {"a": 4.633, "b": 12.482, "c": 5.023}, "sites": [["Sr", "4d", 0.2227, 0.0966, 0.25], ["Al", "4d", 0.2212, 0.8358, 0.25], ["H", "4c", 0.9527, 0.25, 0], ["H", "4d", 0.0993, 0.4077, 0.25], ["H", "4d", 0.4871, 0.2617, 0.25], ["H", "8e", 0.3185, 0.5785, 0.5022]], "relaxed_in": "r²SCAN", "starting_structure": "a measured one, of the deuterated compound, from the Crystallography Open Database"}, "ground_state": {"method": "r²SCAN", "program": "our DFT code", "energy_above_hull_meV_per_atom": 8, "magnetic_order": "none"}, "notes_on_the_results": {"notes": ["The rest of the states lies in shells that aren't named, such as most elements' outer s, or in no orbital, as between the atoms. At the conduction-band bottom it is so large that the named shells are a poor description. Most metals' empty p shells aren't projected on, so their neighbours' counts and shares take in part of that weight.", "The remaining notes are on the crystal's structure and ground state.", "The crystal lies 8 meV per atom above another structure of this formula, one from the Materials Project in space group P2_12_12_1."]}, "run_times": {"this_property": ["Our DFT code, r²SCAN single point with density of states, 2 runs (28 atoms, 90 k-points, 660-point k-mesh for the density of states): 18 to 19 s each on 16 vCPUs (AMD EPYC).", "Of these, the runs added for the analysis of the shells (methods run: r²SCAN) used 5.1 vCPU-minutes.", "Of these, the runs added for the analysis of the band edges (methods run: r²SCAN) used 4.8 vCPU-minutes.", "A calculation may also rest on runs that weren't added for it."]}}